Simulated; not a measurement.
{"title": "Selective deposition: binding and first reactions of Ru(PhEt)(Et-chd) [(1-ethyl-1,4-cyclohexadiene)(ethylbenzene)ruthenium] on amorphous SiO₂ with 4.1 OH per nm²", "notation": "A star marks what is bound to the surface. ·H marks a molecule or ligand that has taken up a hydrogen. PhEt is ethylbenzene and Et-chd is 1-ethyl-1,4-cyclohexadiene.", "series": [{"series": "Selective deposition: Ru(PhEt)(Et-chd) [(1-ethyl-1,4-cyclohexadiene)(ethylbenzene)ruthenium] on each surface", "what_changes": "the surface"}, {"series": "Selective deposition: each precursor on amorphous SiO₂ with 4.1 OH per nm²", "what_changes": "the precursor"}], "method": {"slab": "The slab was cut from a glass that the learned potential PET-MAD-S 1.6 quenched from the melt, and that r²SCAN+rVV10 relaxed to zero stress. Its lower part is held, and the cut bonds there are capped with H or OH. That potential chose which silanols to condense, and annealed the top, and r²SCAN+rVV10 then chose among several forms. For this record DFT relaxed all but the 34 held atoms of the slab's 101 (Si₂₉H₁₂O₆₀), in a periodic cell of 12.05 by 12.04 Å at 91° (1.45 nm²) that is 32.5 Å high.", "dft": "Plane-wave PAW DFT, with a cutoff of 540 eV (around which the plane waves fade out), the Γ point alone, Gaussian smearing of 0.01 eV and a dipole correction. Each gas is one molecule in a box, at the same cutoff. Structures were converged on r²SCAN+rVV10's own forces, to 0.03 eV/Å unless a doubt says otherwise, by our optimiser, in which a learned potential only chooses the next point. Each energy is then a single point with a search for lower electronic states, magnetic ones included. The values in HSE06-D3(BJ), optB88-vdW, rev-vdW-DF2 and ωB97M-V are such single points on r²SCAN+rVV10's structures, and not those methods' own minima or saddles.", "search_for_poses": "Poses of the whole molecule were proposed by the learned potential PET-MAD-S 1.6.0 and another learned potential, from 240 starts and by brief heating. DFT relaxed 7 of the lowest. The bound state is the lowest that stayed whole, of those and of the reactions' own starts, and a lower one may exist.", "search_for_reactions": "The sorts of reaction were chosen by rule, from the molecule's groups and the face's sites. Each was searched with the potential PET-MAD (PET-MAD-S 1.6, learned from r²SCAN without spin), with D3(BJ) added, from many docked starts at a few sites of each kind and from the lowest poses, by climbing from half-made bonds and by driving them. A second search with a learned potential proposed further paths. DFT followed the likeliest paths of the likeliest sorts, going by their tops and by how firmly their products are held. A product is its own path's, and a lower one may lie at another site. A saddle has a negative curvature in DFT, and was followed down on both sides. No barrier was searched for between the gas, the bound state and a path's own start. A lower path, or another reaction altogether, may exist.", "warnings": "The optimiser's points go through the program's interface for dynamics, which can warn of a trajectory's energy whenever the search jumps to an unrelated structure. A real change of electronic state at a given structure shows against its single point, and is then listed as a doubt.", "states": "All of these are r²SCAN+rVV10's, unless a key names another method. An atom's number is its place in the cell, and a bonded neighbour is any atom within about 1.3 times the sum of the covalent radii, which at a saddle can be a mere contact. Energies count from the surface before the step, with any arriving gas far away. An imaginary wavenumber is from DFT's curvature along a direction that the optimiser's model gave, so its size is a lower limit. A slab's gap and edges are those of the whole thin slab at its k-points, surface states and underside included, so they aren't the material's own. Where a molecule has no bound empty level, its LUMO is a state of its box. The dipole is the whole cell's, and is positive where its positive end is on top. Lists of vibrations hold the other atoms still, and so can give a smaller imaginary one. Positions are those of the molecule and the atoms that hold it, with the vacuum along +z."}, "known_errors": ["This method's transition states missed our check against measurements: r²SCAN+rVV10 put 18 of 19, mostly of small molecules on silicon and metals, lower against the gas than experiments do, and was off by 0.38 eV on average (76% of their mean size, or 3.7 decades in a rate at 250 °C), and rev-vdW-DF2 by 0.30 eV (59%). A second check judged r²SCAN+rVV10's mean errors by pass marks that we fixed beforehand. Its measurements are mostly of small molecules, and its desorptions mostly of weakly bound ones, near 200 K. The 55 free-energy barriers to desorption from metals were 22% off, mostly too high, which passes, but is no better than guessing one value for all (rev-vdW-DF2 was 30% off, mostly too low, and misses). Without Au and Ag r²SCAN+rVV10's error is 32%, which would miss. The 31 on bare oxides and graphite were 18% off, which passes (rev-vdW-DF2 was 29% off, and misses). The 20 prefactors of desorption were 1.5 decades off, mostly too high, which only just passes, but is no better than guessing one value for all. The 16 free-energy barriers to a first reaction on metals were 26% off, mostly too low, which misses (rev-vdW-DF2 was 26% off, mostly too low, and misses). The 14 free-energy barriers to a layer's decomposition on metals were 51% off, mostly too high, which misses, and is no better than guessing one value for all (rev-vdW-DF2 was 50% off, and misses). The worst was four times too high, in a perfect layer that left its fragments no free site, and 3 more layers gave no value. The 10 chances that a precursor reacts at a collision were 4.2 decades off, too high in 8, which misses, and is no better than guessing one value for all (rev-vdW-DF2 was 4.0 decades off, too high in 8, and misses). About half of those references are our estimates from the dose that saturates a face, whereas the calculation is for its best site. The 12 chances that H₂ or CH₄ reacts at a collision with a metal were 1.6 decades off, too high in 12, which passes (rev-vdW-DF2 was 1.0 decades off, too high in 10, and passes). The 43 full layers' densities were 27% off, which misses. On metals the outcome was right for 42 of 43 molecules that react on heating, and 18 of 27 that leave whole, which misses. Another 5 of its slowest cases hadn't ended. No rate was checked for a precursor of Mo, Ru or Hf, on a native oxide, or for any precursor on a layer.", "In r²SCAN+rVV10, 39 bound states moved by 0.02 eV on average (1% of the binding), and by 0.2 eV at most. The tops of 34 fastest reactions moved by 0.11 eV (11% of the barrier): four were lower by 0.1 to 0.5 eV, and three were higher, the worst by 0.8 and 1.2 eV. Once a slower reaction's top fell by 0.5 eV, which made it the fastest. Both searches share their potentials and their rules for sites, so they can miss the same path.", "Outside the rates, energies are electronic ones, extrapolated to no smearing, with no zero-point, thermal or entropy terms and no spin–orbit coupling. They hold for this slab and coverage, and the slab's size wasn't varied for this case.", "The face is one ideal slab, without steps, defects or impurities other than any that its description names, and it carries one such molecule in each cell.", "These are calculated steps on ideal slabs, and no forecast of whether or where a film grows, even where the methods agree. A rule that we built on such steps called 22 of 50 published cases of selective deposition rightly (44%), where always saying “no selectivity” gets 25.", "The SiO₂ slab isn't in its lowest form. The values here count from the slab as it was prepared, unless they say otherwise."], "doubts": ["This is one patch of 1.5 nm² of one glass, whose sites differ from each other and from other patches'. It has strained small rings, and hollows about 5 Å deep."], "binding": {"reference": "The binding counts from another form of the surface, 0.02 eV below the prepared one in r²SCAN+rVV10, which was met in this search, so that the surface's own rearrangement isn't taken for binding. “The surface alone” below is that form, whose levels and dipole can differ from the prepared one's.", "value": {"quantity": "adsorption energy, which is negative where it binds. With its sign turned it's the barrier to desorption, if none lies in the way of adsorption", "eV": {"r²SCAN+rVV10": -1.27, "HSE06-D3(BJ)": -1.35, "optB88-vdW": -1.55, "rev-vdW-DF2": -1.13, "ωB97M-V": -1.37}, "agreement": "The slab's 5 methods with dispersion agree on the sign, and span 0.42 eV, or 33% of r²SCAN+rVV10's value."}, "relaxed_poses_above_the_lowest_in_r²SCAN+rVV10_eV": "0.00, 0.12, 0.17, 0.19, 0.24, 0.49, 0.54. These are the relaxations' own energies, before any search for a lower magnetic state.", "shortest_distances_Å": {"its Ru to the face's H": 2.38}, "its_most_stretched_bond": "Ru–C, by 5%", "states": {"the surface alone": {"bonded_neighbours_Å": {"O94": "H95 0.97, Si72 1.61", "H99": "O98 0.96"}, "bader_charges_e": {"O94": -1.47, "H99": 0.62}, "gap_eV": {"r²SCAN+rVV10": 6.19, "HSE06-D3(BJ)": 7.32}, "band_edges_from_the_vacuum_eV": {"r²SCAN+rVV10": {"highest_filled": -7.92, "lowest_empty": -1.73}, "HSE06-D3(BJ)": {"highest_filled": -8.86, "lowest_empty": -1.54}}, "dipole_e_Å": -0.34}, "the free molecule": {"bonded_neighbours_Å": {"Ru102": "10 C at 2.15 to 2.27", "H118": "C108 1.08"}, "bader_charges_e": {"Ru102": 0.64, "H118": 0.04}, "homo_lumo_gap_eV": {"r²SCAN+rVV10": 3.07, "HSE06-D3(BJ)": 3.81}}, "the bound molecule": {"bonded_neighbours_Å": {"O94": "H95 0.97, Si72 1.61", "H99": "O98 1.01", "Ru102": "10 C at 2.14 to 2.30", "H118": "C108 1.08"}, "bader_charges_e": {"O94": -1.48, "H99": 0.59, "Ru102": 0.56, "H118": 0.07, "sum over the atoms from the gas": 0.13}, "gap_eV": {"r²SCAN+rVV10": 2.61, "HSE06-D3(BJ)": 3.25}, "dipole_e_Å": -0.53}}, "vibrations": {"method": "r²SCAN+rVV10, harmonic, with imaginary wavenumbers written as negative", "moving_atoms": "C16H22Ru", "zero_point_energy_less_the_reactants_eV": 0.06, "wavenumbers_per_cm": [3204, 3188, 3172, 3170, 3153, 3143, 3133, 3125, 3122, 3108, 3105, 3097, 3092, 3052, 3045, 3033, 3028, 3018, 3002, 2987, 2928, 2909, 1556, 1507, 1507, 1499, 1495, 1494, 1490, 1481, 1477, 1474, 1465, 1463, 1443, 1440, 1399, 1398, 1390, 1358, 1354, 1335, 1321, 1318, 1303, 1272, 1272, 1252, 1219, 1211, 1174, 1165, 1158, 1150, 1112, 1107, 1089, 1082, 1076, 1048, 1048, 1012, 1011, 1009, 984, 978, 974, 956, 950, 945, 931, 918, 905, 885, 883, 828, 809, 800, 799, 787, 768, 699, 659, 627, 615, 578, 552, 531, 491, 468, 418, 410, 402, 388, 376, 343, 331, 319, 301, 271, 261, 245, 234, 213, 182, 159, 127, 110, 100, 89, 80, 66, 53, 39, 30, 25, 20]}, "positions_Å": "Si72 8.31 6.44 14.73; O94 7.21 7.42 15.39; H95 7.17 8.36 15.17; O98 7.24 2.90 16.10; H99 6.34 3.23 16.41; Ru102 4.48 4.53 17.11; C103 2.80 1.15 16.42; C104 2.03 2.40 15.99; C105 2.86 3.64 15.83; C106 4.05 3.64 15.04; C107 4.80 4.81 14.87; C108 4.36 6.02 15.47; C109 3.12 6.06 16.16; C110 2.39 4.88 16.34; H111 3.64 0.95 15.77; H112 3.18 1.27 17.44; H113 2.14 0.28 16.40; H114 1.25 2.62 16.73; H115 1.52 2.20 15.04; H116 4.38 2.71 14.58; H117 5.70 4.80 14.27; H118 4.96 6.91 15.38; H119 2.78 6.99 16.59; H120 1.46 4.90 16.90; C121 5.56 7.94 19.93; C122 4.93 7.27 18.71; C123 5.06 5.77 18.79; C124 6.22 5.11 18.31; C125 6.51 3.75 18.91; C126 5.20 3.07 18.56; C127 4.04 3.71 19.04; C128 4.24 5.00 19.81; H129 5.45 9.03 19.87; H130 5.09 7.61 20.85; H131 6.62 7.71 19.99; H132 5.42 7.63 17.79; H133 3.87 7.55 18.65; H134 7.00 5.68 17.82; H135 6.72 3.78 20.00; H136 7.36 3.27 18.43; H137 5.19 2.01 18.30; H138 3.10 3.17 19.12; H139 3.28 5.50 19.97; H140 4.71 4.88 20.79"}, "reactions": [{"sort": "addition of the face's O–H to its Et-chd ligand and its Ru", "equation": "O–H* + Ru(PhEt)(Et-chd) → O–Ru(PhEt)(Et-chd·H)*", "outcome": "All the structures that it had calculated, on any proposed path, were then linked to their near neighbours. The top that is given is the highest structure on the lowest such chain from the whole molecule to a product of this sort, perhaps at another site. That product lies at about -1.5 eV in r²SCAN+rVV10, but the products that are given are the first search's. Any doubts or notes on a saddle or a path are the first search's.", "doubts": ["Its top is the highest structure on the lowest way through all that DFT's search calculated, and may be no true saddle.", "Some of these results are doubtful; see the notes after them."], "reference": "Its energies count from the prepared surface, unlike the binding's. A barrier from the bound molecule, and the rates, take each state from its own form of the surface, and the plain difference of the two states' energies is 0.02 eV larger.", "values": [{"quantity": "barrier, from the bound molecule to the approximate top", "eV": {"r²SCAN+rVV10": 0.47, "HSE06-D3(BJ)": 0.54, "optB88-vdW": 0.38, "rev-vdW-DF2": 0.49, "ωB97M-V": 0.44}, "agreement": "The slab's 5 methods with dispersion span 0.16 eV, or 34% of r²SCAN+rVV10's value."}, {"quantity": "energy of the approximate top, from the reactants apart", "eV": {"r²SCAN+rVV10": -0.8, "HSE06-D3(BJ)": -0.81, "optB88-vdW": -1.17, "rev-vdW-DF2": -0.64, "ωB97M-V": -0.93}, "agreement": "The slab's 5 methods with dispersion agree on the sign, and span 0.53 eV, or 66% of r²SCAN+rVV10's value."}, {"quantity": "reaction energy with all the products on the surface, from the reactants apart", "eV": {"r²SCAN+rVV10": -1.47, "HSE06-D3(BJ)": -1.41, "optB88-vdW": -1.77, "rev-vdW-DF2": -1.29, "ωB97M-V": -1.54}, "agreement": "The slab's 5 methods with dispersion agree on the sign, and span 0.48 eV, or 33% of r²SCAN+rVV10's value."}], "notes": ["Where two minima follow each other on the path, the saddle between them wasn't located. They can differ in conformation or in bonding."], "states": [{"state": "the approximate top", "lengths_Å": {"H97–C126": 1.1, "Ru102–O98": 3.05, "O96–H97": 4.55, "H99–O96": 1.32, "Ru102–C126": 2.64, "O98–H99": 1.1}, "bonded_neighbours_Å": {"O96": "Si72 1.58", "H97": "C126 1.10", "O98": "H99 1.10, Si74 1.59", "H99": "O98 1.10", "Ru102": "9 C at 2.09 to 2.33", "C126": "H137 1.10, H97 1.10, C127 1.51, C125 1.54"}, "bader_charges_e": {"O96": -1.56, "H97": 0.0, "O98": -1.53, "H99": 0.66, "Ru102": 0.81, "C126": 0.01}, "gap_eV": {"r²SCAN+rVV10": 1.9, "HSE06-D3(BJ)": 3.04}, "dipole_e_Å": 0.15}, {"state": "the path's end", "is": "a minimum", "energy_eV": -1.47, "lengths_Å": {"H97–C126": 1.09, "Ru102–O98": 2.14, "O96–H97": 4.43, "H99–O96": 1.02, "Ru102–C126": 3.0, "O98–H99": 1.48}, "bonded_neighbours_Å": {"O96": "H99 1.02, Si72 1.60", "H97": "C126 1.09", "O98": "Si74 1.58, Ru102 2.14", "H99": "O96 1.02", "Ru102": "9 C at 2.14 to 2.37, O98 2.14", "C126": "H97 1.09, H137 1.10, C127 1.51, C125 1.55"}, "bader_charges_e": {"O96": -1.53, "H97": -0.01, "O98": -1.49, "H99": 0.67, "Ru102": 0.89, "C126": 0.07, "sum over the atoms from the gas": 0.8}, "gap_eV": {"r²SCAN+rVV10": 2.82, "HSE06-D3(BJ)": 3.95}, "dipole_e_Å": -0.1}], "vibrations_at_its_top": {"method": "r²SCAN+rVV10, harmonic, with imaginary wavenumbers written as negative", "moving_atoms": "C16H23ORu", "zero_point_energy_less_the_reactants_eV": 0.08, "wavenumbers_per_cm": [3207, 3199, 3187, 3184, 3176, 3173, 3127, 3109, 3107, 3103, 3102, 3101, 3081, 3080, 3054, 3024, 3022, 3020, 3006, 2993, 2970, 2927, 2926, 1554, 1541, 1512, 1499, 1493, 1491, 1487, 1482, 1479, 1476, 1467, 1463, 1462, 1436, 1409, 1398, 1391, 1367, 1359, 1343, 1334, 1324, 1318, 1309, 1278, 1272, 1265, 1233, 1213, 1187, 1168, 1164, 1151, 1136, 1104, 1101, 1088, 1078, 1059, 1051, 1038, 1024, 1017, 1003, 997, 990, 984, 969, 966, 950, 947, 923, 901, 886, 876, 855, 844, 831, 809, 790, 778, 768, 693, 654, 629, 597, 593, 553, 492, 463, 455, 436, 407, 396, 387, 365, 357, 335, 306, 285, 283, 255, 240, 237, 224, 210, 178, 162, 139, 110, 101, 86, 81, 70, 47, 42, 32, 30, 24, -101]}, "positions_Å": {"the approximate top": "Si72 8.31 6.30 14.73; Si74 7.35 1.97 14.87; O96 8.52 4.99 15.58; H97 5.66 2.45 18.03; O98 7.22 3.01 16.06; H99 7.77 3.94 15.86; Ru102 4.64 4.48 16.76; C103 2.40 1.43 16.92; C104 2.63 1.99 15.52; C105 3.15 3.41 15.47; C106 4.27 3.73 14.66; C107 4.77 5.03 14.50; C108 4.21 6.04 15.31; C109 3.06 5.76 16.12; C110 2.52 4.46 16.17; H111 3.34 1.37 17.47; H112 1.71 2.04 17.50; H113 1.97 0.43 16.85; H114 1.69 1.96 14.96; H115 3.33 1.36 14.99; H116 4.78 2.92 14.15; H117 5.63 5.23 13.87; H118 4.65 7.03 15.32; H119 2.61 6.55 16.71; H120 1.65 4.27 16.79; C121 5.47 8.31 19.31; C122 4.98 7.50 18.11; C123 5.18 6.04 18.39; C124 6.32 5.36 17.98; C125 6.76 4.16 18.78; C126 5.58 3.17 18.86; C127 4.29 3.95 18.75; C128 4.33 5.32 19.41; H129 5.34 9.38 19.13; H130 4.92 8.06 20.22; H131 6.53 8.13 19.49; H132 5.54 7.79 17.22; H133 3.92 7.73 17.94; H134 7.03 5.86 17.33; H135 7.04 4.49 19.79; H136 7.63 3.69 18.33; H137 5.63 2.56 19.77; H138 3.38 3.37 18.91; H139 3.34 5.76 19.47; H140 4.76 5.33 20.43", "the path's end": "Si72 8.31 6.42 14.74; Si74 7.29 2.00 14.84; O96 8.53 5.09 15.62; H97 7.27 1.39 17.70; O98 7.09 3.08 15.97; H99 7.89 4.31 15.75; Ru102 5.22 3.83 16.70; C103 1.81 1.58 17.33; C104 2.52 1.79 16.00; C105 3.24 3.09 15.83; C106 4.17 3.25 14.79; C107 4.79 4.51 14.51; C108 4.54 5.62 15.30; C109 3.74 5.43 16.45; C110 3.06 4.20 16.70; H111 2.51 1.63 18.17; H112 1.04 2.34 17.50; H113 1.33 0.61 17.35; H114 1.78 1.71 15.19; H115 3.24 0.98 15.83; H116 4.40 2.40 14.16; H117 5.51 4.56 13.71; H118 5.02 6.57 15.11; H119 3.59 6.26 17.13; H120 2.40 4.13 17.55; C121 4.86 5.84 20.85; C122 4.56 5.68 19.36; C123 5.24 4.45 18.85; C124 6.55 4.48 18.34; C125 7.49 3.34 18.65; C126 6.78 1.98 18.48; C127 5.33 2.26 18.15; C128 4.75 3.09 19.29; H129 4.38 6.74 21.25; H130 4.48 4.99 21.42; H131 5.93 5.92 21.03; H132 4.92 6.56 18.82; H133 3.48 5.63 19.22; H134 6.99 5.46 18.15; H135 7.84 3.47 19.69; H136 8.38 3.41 18.02; H137 6.83 1.40 19.40; H138 4.76 1.37 17.86; H139 3.66 3.08 19.32; H140 5.11 2.79 20.29"}, "notes_on_the_results": {"doubts": ["A stretch of that way, between two like minima, has no located saddle, and a higher one may lie there."]}}, {"sort": "loss of its Et-chd to the gas", "equation": "Ru(PhEt)(Et-chd) → Ru(PhEt)* + Et-chd, with further changes of bonds", "reacting_bonds": {"where_the_path's_search_began": "at an OH bonded to one Si", "bonds_to_form": ["Ru102–O92"], "bonds_to_break": ["Ru102–C123", "Ru102–C124", "Ru102–C126", "Ru102–C127"]}, "outcome": "One saddle was found on the path. After that the atoms had to be dragged into the product's bonding, and fell out of it when they were let go, so the path's end is no minimum. The path's end lies 0.13 eV above the saddle, so the whole step needs more than its barrier.", "doubts": ["Some of these results are doubtful; see the notes after them."], "reference": "Its energies count from the prepared surface, unlike the binding's. A barrier from the bound molecule, and the rates, take each state from its own form of the surface, and the plain difference of the two states' energies is 0.02 eV larger.", "values": [{"quantity": "barrier, from the bound molecule to the highest saddle", "eV": {"r²SCAN+rVV10": 1.57, "HSE06-D3(BJ)": 1.71, "optB88-vdW": 1.52, "rev-vdW-DF2": 1.54, "ωB97M-V": 1.77}, "agreement": "The slab's 5 methods with dispersion span 0.25 eV, or 16% of r²SCAN+rVV10's value."}, {"quantity": "energy of the highest saddle, from the reactants apart", "eV": {"r²SCAN+rVV10": 0.31, "HSE06-D3(BJ)": 0.36, "optB88-vdW": -0.02, "rev-vdW-DF2": 0.41, "ωB97M-V": 0.39}, "agreement": "The slab's 5 methods with dispersion lie on both sides of zero, and span 0.43 eV, or 139% of r²SCAN+rVV10's value."}, {"quantity": "reaction energy with the by-product in the gas, from the reactants apart", "eV": {"r²SCAN+rVV10": 0.79, "HSE06-D3(BJ)": 0.71, "optB88-vdW": 0.59, "rev-vdW-DF2": 0.88, "ωB97M-V": 0.62}, "agreement": "The slab's 5 methods with dispersion agree on the sign, and span 0.29 eV, or 37% of r²SCAN+rVV10's value."}], "notes": ["Where two minima follow each other on the path, the saddle between them wasn't located. They can differ in conformation or in bonding."], "states": [{"state": "the saddle", "is": "a saddle", "energy_eV": 0.31, "lengths_Å": {"Ru102–O92": 2.36, "Ru102–C123": 3.83, "Ru102–C124": 3.84, "Ru102–C126": 2.18, "Ru102–C127": 2.15}, "angles_deg": {"C123–Ru102–O92": 49, "C124–Ru102–O92": 50, "C126–Ru102–O92": 88, "C127–Ru102–O92": 88}, "imaginary_wavenumber_per_cm": 995, "bonded_neighbours_Å": {"O92": "H93 0.99, Si71 1.65, Ru102 2.36", "Ru102": "H101 1.85, 8 C at 2.13 to 2.33, O92 2.36", "C123": "C124 1.34, C128 1.50, C122 1.50", "C124": "H134 1.09, C123 1.34, C125 1.49", "C126": "H137 1.08, C127 1.42, C125 1.51, Ru102 2.18", "C127": "H138 1.09, C126 1.42, C128 1.51, Ru102 2.15"}, "bader_charges_e": {"O92": -1.45, "Ru102": 0.65, "C123": -0.09, "C124": -0.07, "C126": -0.1, "C127": -0.12}, "gap_eV": {"r²SCAN+rVV10": 2.42, "HSE06-D3(BJ)": 3.43}, "dipole_e_Å": 0.0, "other_bonds_since_the_reactants": "H101–Ru102 formed, and O100–H101 parted"}, {"state": "the surface after the step", "is": "a minimum", "lengths_Å": {"Ru102–O92": 1.97}, "bonded_neighbours_Å": {"O92": "Si71 1.57, Ru102 1.97", "Ru102": "H101 1.62, O92 1.97, C106 2.10, C109 2.11, C110 2.16, C105 2.17, C107 2.31, C108 2.32"}, "bader_charges_e": {"O92": -1.48, "Ru102": 0.92}, "gap_eV": {"r²SCAN+rVV10": 1.91, "HSE06-D3(BJ)": 3.28}, "band_edges_from_the_vacuum_eV": {"r²SCAN+rVV10": {"highest_filled": -4.97, "lowest_empty": -3.06}, "HSE06-D3(BJ)": {"highest_filled": -5.72, "lowest_empty": -2.43}}, "dipole_e_Å": 0.0, "other_bonds_since_the_reactants": "H93–O98, O96–H99, H97–O100 and H101–Ru102 formed, and O92–H93, O96–H97, O98–H99 and O100–H101 parted"}], "notes_on_the_results": {"doubts": ["At the path's start Ru102–C123 and Ru102–C124 parted already. No saddle was located for that, and one may lie higher.", "By intermediate 1, O96–H97 and O100–H101 parted too. The energies include that.", "By the path's end, O96–H99 formed too. The energies include that.", "By the surface after the step, H93–O98 formed, and O92–H93 and O98–H99 parted too. The energies include that.", "Another proposed path, which might be lower, came to nothing in DFT. The path has a hump, at which no saddle was found."]}}, {"sort": "addition of the face's O–H to its PhEt ligand and its Ru", "equation": "O–H* + Ru(PhEt)(Et-chd) → O–Ru(Et-chd)(PhEt·H)*", "outcome": "All the structures that it had calculated, on any proposed path, were then linked to their near neighbours. The top that is given is the highest structure on the lowest such chain from the whole molecule to a product of this sort, perhaps at another site. That product is the one given on the surface. Any doubts or notes on a saddle or a path are the first search's.", "doubts": ["Its top is the highest structure on the lowest way through all that DFT's search calculated, and may be no true saddle."], "reference": "Its energies count from the prepared surface, unlike the binding's. A barrier from the bound molecule, and the rates, take each state from its own form of the surface, and the plain difference of the two states' energies is 0.02 eV larger.", "values": [{"quantity": "barrier, from the bound molecule to the approximate top", "eV": {"r²SCAN+rVV10": 1.25, "HSE06-D3(BJ)": 1.36, "optB88-vdW": 1.17, "rev-vdW-DF2": 1.16, "ωB97M-V": 1.42}, "agreement": "The slab's 5 methods with dispersion span 0.26 eV, or 21% of r²SCAN+rVV10's value."}, {"quantity": "energy of the approximate top, from the reactants apart", "eV": {"r²SCAN+rVV10": -0.02, "HSE06-D3(BJ)": 0.01, "optB88-vdW": -0.38, "rev-vdW-DF2": 0.03, "ωB97M-V": 0.05}, "agreement": "The slab's 5 methods with dispersion disagree on the sign, and span 0.43 eV."}, {"quantity": "reaction energy with all the products on the surface, from the reactants apart", "eV": {"r²SCAN+rVV10": -0.92, "HSE06-D3(BJ)": -0.9, "optB88-vdW": -1.27, "rev-vdW-DF2": -0.82, "ωB97M-V": -1.02}, "agreement": "The slab's 5 methods with dispersion agree on the sign, and span 0.45 eV, or 49% of r²SCAN+rVV10's value."}], "states": [{"state": "the approximate top", "lengths_Å": {"H99–C108": 1.19, "Ru102–O98": 3.42, "O98–H99": 2.46, "Ru102–C108": 2.33}, "bonded_neighbours_Å": {"O98": "H97 1.11, Si74 1.57", "H99": "C108 1.19", "Ru102": "10 C at 2.12 to 2.33", "C108": "H118 1.11, H99 1.19, C107 1.47, C109 1.49, Ru102 2.33"}, "bader_charges_e": {"O98": -1.55, "H99": 0.07, "Ru102": 0.73, "C108": -0.03}, "gap_eV": {"r²SCAN+rVV10": 2.35, "HSE06-D3(BJ)": 3.26}, "dipole_e_Å": 0.3}, {"state": "the products together on the surface", "bonded_neighbours_Å": {"O98": "Si74 1.58, Ru102 2.25", "H99": "C108 1.09", "Ru102": "9 C at 2.18 to 2.32, O98 2.25", "C108": "H99 1.09, H118 1.10, C107 1.50, C109 1.51"}, "bader_charges_e": {"O98": -1.5, "H99": 0.04, "Ru102": 0.86, "C108": 0.09}, "gap_eV": {"r²SCAN+rVV10": 3.21, "HSE06-D3(BJ)": 4.25}, "dipole_e_Å": 0.18}]}], "rates": {"about": "Rates are by transition-state theory, from each named method's energies on r²SCAN+rVV10's structures, with a value for each temperature. The spread is the range of the methods' logarithms. rev-vdW-DF2 and optB88-vdW are close kin, so their agreement shows little. Gases are ideal, with their translation, rigid rotation, symmetry number and spin. Calculated vibrations are r²SCAN+rVV10's harmonic ones, of the whole molecule and of the surface's light atoms that it engages. A small imaginary one counts as real, and any under 50 cm⁻¹ is raised to that. Estimated vibrations come from a rule of ours, which turns a gas's rigid motions into soft vibrations and is fitted to calculated ones, so their prefactors are only typical ones. On 919 calculated states, most of them outside that fit, it misses the free energy's thermal part by 12% on average (about 13-fold in a rate at 280 °C), and by far more with bulky ligands, so it's shifted to match a like calculated state where there is one. Every site is taken to cover 0.2 nm², to match the calculated one, to ignore its neighbours and to trap each molecule that strikes it while it's empty. Desorption follows from that by detailed balance. “At once” marks a constant over kT/h, about 10¹³ s⁻¹, where this theory fails and no spread is given. A reaction's rate is how fast an unreacted site is converted for good, if that were its only reaction. A product can fall back until its by-product leaves, or until a further step uses it up, which is assumed to take a second. Only the time that a site spends unreacted is counted, so a rate can exceed that step's. The rate includes the wait for a molecule, so it can't exceed the collisions, and methods that all reach that limit may still differ on the barrier. Tunnelling, other conformers and a weakly bound molecule's free gliding are left out, so the spread isn't the whole error. These are single steps on an ideal face, and not rates of growth.", "celsius": [150, 250, 350, 450], "gas_pressure_Pa": 10, "log10_collisions_with_a_site_per_second": [4.2, 4.1, 4.1, 4.0], "the_whole_molecule": {"vibrations": "calculated", "entropy_of_adsorption_J_per_mol_K_at_250_C_and_1_bar": -208, "desorption": {"log10_prefactor_per_second_at_250_C": 18.8, "arrhenius_activation_energy_eV_at_250_C": {"r²SCAN+rVV10": 1.12, "rev-vdW-DF2": 0.99, "optB88-vdW": 1.4, "HSE06-D3(BJ)": 1.2, "ωB97M-V": 1.23}, "log10_rate_constant_per_second": {"r²SCAN+rVV10": [5.3, 7.9, 9.6, 10.9], "rev-vdW-DF2": [6.9, 9.2, 10.7, 11.8], "optB88-vdW": [2.0, 5.2, 7.4, 8.9], "HSE06-D3(BJ)": [4.4, 7.1, 9.0, 10.3], "ωB97M-V": [4.1, 6.9, 8.8, 10.1], "spread": [4.9, 4.0, 3.3, 2.9]}}, "log10_share_of_sites_taken_if_it_did_not_react": {"r²SCAN+rVV10": [-1.2, -3.8, -5.6, -6.8], "rev-vdW-DF2": [-2.8, -5.1, -6.7, -7.8], "optB88-vdW": [0.0, -1.2, -3.3, -4.9], "HSE06-D3(BJ)": [-0.4, -3.0, -4.9, -6.3], "ωB97M-V": [-0.3, -2.8, -4.7, -6.1], "spread": [2.8, 3.9, 3.4, 2.9]}}, "reactions": [{"equation": "O–H* + Ru(PhEt)(Et-chd) → O–Ru(PhEt)(Et-chd·H)*", "note": "An approximate top stands in for its transition state, so its rate is rough. By r²SCAN+rVV10 at 150 °C its product mostly falls back, so its rate rests on the assumed further step, and would be higher if that is quicker.", "vibrations": "calculated", "over_its_transition_state_from_the_bound_molecule": {"log10_prefactor_per_second_at_250_C": 12.7, "arrhenius_activation_energy_eV_at_250_C": {"r²SCAN+rVV10": 0.48, "rev-vdW-DF2": 0.5, "optB88-vdW": 0.39, "HSE06-D3(BJ)": 0.55, "ωB97M-V": 0.45}, "log10_rate_constant_per_second": {"r²SCAN+rVV10": [6.9, 8.0, 8.8, 9.3], "rev-vdW-DF2": [6.7, 7.8, 8.6, 9.1], "optB88-vdW": [8.0, 8.9, 9.5, 9.9], "HSE06-D3(BJ)": [6.1, 7.4, 8.2, 8.8], "ωB97M-V": [7.3, 8.3, 9.0, 9.5], "spread": [1.9, 1.5, 1.3, 1.1]}}, "log10_reverse_rate_constant_per_second": {"r²SCAN+rVV10": [6.0, 7.6, 8.6, 9.4], "rev-vdW-DF2": [6.3, 7.8, 8.9, 9.6], "optB88-vdW": [6.8, 8.2, 9.2, 9.9], "HSE06-D3(BJ)": [6.8, 8.3, 9.2, 9.9], "ωB97M-V": [6.8, 8.2, 9.2, 9.9], "spread": [0.8, 0.7, 0.6, 0.5]}, "log10_rate_of_first_reaching_its_product_per_site_per_second": {"r²SCAN+rVV10": [4.1, 3.9, 3.2, 2.5], "rev-vdW-DF2": [3.7, 2.7, 1.9, 1.4], "optB88-vdW": [4.2, 4.1, 4.1, 4.0], "HSE06-D3(BJ)": [4.1, 3.9, 3.2, 2.5], "ωB97M-V": [4.2, 4.1, 3.9, 3.3], "spread": [0.5, 1.4, 2.2, 2.6]}, "log10_rate_per_site_per_second_if_it_were_the_only_reaction": {"r²SCAN+rVV10": [-0.2, -3.3, -5.4, -7.0], "rev-vdW-DF2": [-2.4, -5.1, -6.9, -8.2], "optB88-vdW": [1.2, -0.5, -3.0, -4.9], "HSE06-D3(BJ)": [-1.2, -3.9, -5.9, -7.4], "ωB97M-V": [0.3, -2.7, -4.9, -6.5], "spread": [3.6, 4.6, 3.9, 3.3]}}, {"equation": "Ru(PhEt)(Et-chd) → Ru(PhEt)* + Et-chd, with further changes of bonds", "vibrations": "calculated", "over_its_transition_state_from_the_bound_molecule": {"log10_prefactor_per_second_at_250_C": 12.8, "arrhenius_activation_energy_eV_at_250_C": {"r²SCAN+rVV10": 1.44, "rev-vdW-DF2": 1.4, "optB88-vdW": 1.38, "HSE06-D3(BJ)": 1.57, "ωB97M-V": 1.63}, "log10_rate_constant_per_second": {"r²SCAN+rVV10": [-4.3, -1.1, 1.1, 2.7], "rev-vdW-DF2": [-4.0, -0.8, 1.4, 3.0], "optB88-vdW": [-3.7, -0.6, 1.6, 3.1], "HSE06-D3(BJ)": [-5.9, -2.4, 0.1, 1.8], "ωB97M-V": [-6.7, -2.9, -0.4, 1.4], "spread": [3.0, 2.3, 2.0, 1.7]}}, "log10_chance_that_a_colliding_molecule_reacts_before_it_leaves": {"r²SCAN+rVV10": [-9.7, -9.0, -8.5, -8.1], "rev-vdW-DF2": [-10.9, -10.0, -9.3, -8.8], "optB88-vdW": [-6.4, -5.9, -5.8, -5.8], "HSE06-D3(BJ)": [-10.3, -9.5, -8.9, -8.5], "ωB97M-V": [-10.7, -9.8, -9.2, -8.7], "spread": [4.5, 4.1, 3.5, 3.0]}, "log10_rate_per_site_per_second_if_it_were_the_only_reaction": {"r²SCAN+rVV10": [-5.6, -4.9, -4.4, -4.1], "rev-vdW-DF2": [-6.8, -5.9, -5.3, -4.8], "optB88-vdW": [-4.3, -1.8, -1.8, -1.8], "HSE06-D3(BJ)": [-6.4, -5.4, -4.9, -4.5], "ωB97M-V": [-6.9, -5.7, -5.1, -4.7], "spread": [2.6, 4.1, 3.5, 3.0]}}, {"equation": "O–H* + Ru(PhEt)(Et-chd) → O–Ru(Et-chd)(PhEt·H)*", "note": "An approximate top stands in for its transition state, so its rate is rough. By r²SCAN+rVV10 at 150 °C its product mostly falls back, so its rate rests on the assumed further step, and would be higher if that is quicker.", "vibrations": "calculated and estimated", "over_its_transition_state_from_the_bound_molecule": {"log10_prefactor_per_second_at_250_C": 12.7, "log10_rate_constant_per_second": {"r²SCAN+rVV10": [-2.3, 0.5, 2.5, 3.9], "rev-vdW-DF2": [-1.3, 1.4, 3.2, 4.5], "optB88-vdW": [-1.4, 1.3, 3.1, 4.4], "HSE06-D3(BJ)": [-3.6, -0.5, 1.6, 3.1], "ωB97M-V": [-4.4, -1.2, 1.1, 2.7], "spread": [3.1, 2.6, 2.1, 1.8]}}, "log10_rate_per_site_per_second_if_it_were_the_only_reaction": {"r²SCAN+rVV10": [-6.1, -7.9, -9.1, -9.9], "rev-vdW-DF2": [-7.2, -8.8, -9.9, -10.6], "optB88-vdW": [-4.0, -4.5, -6.2, -7.5], "HSE06-D3(BJ)": [-6.5, -8.1, -9.2, -10.1], "ωB97M-V": [-5.4, -6.9, -8.3, -9.3], "spread": [3.2, 4.3, 3.7, 3.1]}}]}, "run_times": ["placing of the adsorbate's starts, by geometry alone: 5 s on 4 vCPUs (AMD EPYC).", "relaxations with a learned potential, and not DFT, 2 runs (140 atoms): 1 to 64 s each on one shared H100.", "anneals by molecular dynamics, and relaxations with a learned potential, and not DFT, 6 runs (120 to 140 atoms): 27 to 59 s each on one shared H100.", "search for poses with the learned potential PET-MAD-S 1.6.0 and D3 (140 atoms): 1,399 s on 16 vCPUs (Intel Xeon).", "r²SCAN+rVV10 relaxation, with the learned potential PET-MAD choosing the steps, 19 runs (101 to 140 atoms): 36 to 294 s each on 16 vCPUs (AMD EPYC, Intel Xeon).", "r²SCAN+rVV10 single point, with a search for lower electronic states, 45 runs (101 to 140 atoms): 46 to 280 s each on 16 vCPUs (AMD EPYC, Intel Xeon).", "r²SCAN+rVV10 relaxation of a molecule in the DFT code, with the learned potential PET-MAD choosing the steps (39 atoms): 83 s on 16 vCPUs (AMD EPYC).", "r²SCAN+rVV10 single point of a molecule in the DFT code, with a search for lower electronic states (39 atoms): 59 s on 16 vCPUs (AMD EPYC).", "search for the step's paths with the learned potential PET-MAD and D3(BJ), 3 runs (140 atoms): 4,850 to 9,260 s each on 16 vCPUs (AMD EPYC, Intel Xeon).", "first guesses at the step's saddles with the learned potential PET-MAD and D3(BJ), 3 runs (140 atoms): 638 to 716 s each on 16 vCPUs (AMD EPYC).", "searches for saddles and their ends with a learned potential, and not DFT, 9 runs (140 atoms): 31 to 472 s each on one shared H100.", "turning groups about their bonds, with no energies, 3 runs: 2 to 3 s each on 4 vCPUs (Intel Xeon).", "checks of the proposed structures with the learned potential PET-MAD and D3(BJ), 3 runs (140 atoms): 348 to 548 s each on 8 vCPUs (AMD EPYC).", "r²SCAN+rVV10 search for saddles and their ends in the DFT code, with the learned potential PET-MAD choosing the steps, 4 runs (140 atoms): 1,689 to 10,897 s each on 16 vCPUs (AMD EPYC, Intel Xeon).", "rev-vdW-DF2 single point of a molecule in the DFT code, with a search for lower electronic states (39 atoms): 35 s on 16 vCPUs (AMD EPYC).", "optB88-vdW single point of a molecule in the DFT code, with a search for lower electronic states (39 atoms): 29 s on 16 vCPUs (AMD EPYC).", "HSE06-D3(BJ) single point of a molecule in the DFT code, with a search for lower electronic states, 3 runs (20 to 39 atoms): 9 to 11 s each on one H200.", "ωB97M-V single point of a molecule in the DFT code, with a search for lower electronic states (39 atoms): 32 s on one H100.", "rev-vdW-DF2 single point, with a search for lower electronic states, 5 runs (101 to 140 atoms): 30 to 109 s each on 16 vCPUs (AMD EPYC).", "optB88-vdW single point, with a search for lower electronic states, 5 runs (101 to 140 atoms): 29 to 96 s each on 16 vCPUs (AMD EPYC).", "HSE06-D3(BJ) single point, with a search for lower electronic states, 5 runs (101 to 140 atoms): 13 to 23 s each on one H200.", "ωB97M-V single point, with a search for lower electronic states, 4 runs (101 to 140 atoms): 30 to 52 s each on one H200.", "rev-vdW-DF2 single points on 6 structures in the DFT code, with a search for lower electronic states, 2 runs (140 atoms): 315 to 390 s each on 16 vCPUs (AMD EPYC).", "optB88-vdW single points on 6 structures in the DFT code, with a search for lower electronic states, 2 runs (140 atoms): 291 to 326 s each on 16 vCPUs (AMD EPYC).", "HSE06-D3(BJ) single points on 6 structures in the DFT code, with a search for lower electronic states (140 atoms): 92 s on one H100.", "ωB97M-V single points on 6 structures in the DFT code, with a search for lower electronic states, 2 runs (140 atoms): 202 to 239 s each on one H200.", "r²SCAN+rVV10 search for saddles and their ends in the DFT code, with the learned potential PET-MAD choosing the steps, 3 runs (140 atoms): 414 to 1,311 s each on one H200.", "r²SCAN+rVV10 relaxation of a molecule in the DFT code, with the learned potential PET-MAD choosing the steps, 2 runs (20 atoms): 27 to 59 s each on 8 vCPUs (AMD EPYC).", "r²SCAN+rVV10 single point of a molecule in the DFT code, with a search for lower electronic states, 2 runs (20 atoms): 58 to 93 s each on 8 vCPUs (AMD EPYC).", "rev-vdW-DF2 single point of a molecule in the DFT code, with a search for lower electronic states, 2 runs (20 atoms): 22 to 35 s each on 8 vCPUs (AMD EPYC).", "optB88-vdW single point of a molecule in the DFT code, with a search for lower electronic states, 2 runs (20 atoms): 23 to 38 s each on 8 vCPUs (AMD EPYC).", "ωB97M-V single point of a molecule in the DFT code, with a search for lower electronic states, 2 runs (20 atoms): 13 to 14 s each on one H200.", "rev-vdW-DF2 single points on 4 structures in the DFT code, with a search for lower electronic states, 2 runs (140 atoms): 285 to 286 s each on 16 vCPUs (AMD EPYC).", "optB88-vdW single points on 4 structures in the DFT code, with a search for lower electronic states, 2 runs (140 atoms): 217 to 293 s each on 16 vCPUs (AMD EPYC).", "HSE06-D3(BJ) single points on 4 structures in the DFT code, with a search for lower electronic states, 2 runs (140 atoms): 54 to 56 s each on one H200.", "ωB97M-V single points on 4 structures in the DFT code, with a search for lower electronic states, 2 runs (140 atoms): 173 to 201 s each on one H200.", "ωB97M-V single point, with a search for lower electronic states, 4 runs (140 atoms): 37 to 67 s each on one H100.", "rev-vdW-DF2 single points on 3 structures in the DFT code, with a search for lower electronic states (140 atoms): 212 s on 16 vCPUs (AMD EPYC).", "optB88-vdW single points on 3 structures in the DFT code, with a search for lower electronic states (140 atoms): 191 s on 16 vCPUs (AMD EPYC).", "HSE06-D3(BJ) single points on 3 structures in the DFT code, with a search for lower electronic states (140 atoms): 38 s on one H200.", "ωB97M-V single points on 3 structures in the DFT code, with a search for lower electronic states (140 atoms): 116 s on one H100.", "HSE06-D3(BJ) single points on 6 structures in the DFT code, with a search for lower electronic states (140 atoms): 73 s on one H200.", "r²SCAN+rVV10 force constants by finite differences in the DFT code, 15 runs (39 to 140 atoms): 111 to 2,042 s each on 16 vCPUs (AMD EPYC, Intel Xeon).", "r²SCAN+rVV10 force constants by finite differences in the DFT code, 14 runs (101 to 140 atoms): 243 to 2,790 s each on 32 vCPUs (AMD EPYC, Intel Xeon).", "r²SCAN+rVV10 force constants by finite differences in the DFT code (20 atoms): 634 s on 8 vCPUs (AMD EPYC).", "r²SCAN+rVV10 single point, with a search for lower electronic states, 5 runs (101 to 140 atoms): 29 to 317 s each on 32 vCPUs (AMD EPYC, Intel Xeon).", "r²SCAN+rVV10 relaxation, with the learned potential PET-MAD choosing the steps, 3 runs (101 to 140 atoms): 39 to 86 s each on 32 vCPUs (AMD EPYC).", "rev-vdW-DF2 single point, with a search for lower electronic states, 3 runs (140 atoms): 30 to 200 s each on 32 vCPUs (AMD EPYC, Intel Xeon).", "optB88-vdW single point, with a search for lower electronic states, 3 runs (140 atoms): 27 to 140 s each on 32 vCPUs (AMD EPYC, Intel Xeon).", "HSE06-D3(BJ) single point, with a search for lower electronic states, 3 runs (140 atoms): 17 to 18 s each on one H100."]}